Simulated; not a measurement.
{"formula": "C2H2O4Pb", "space_group": "P2_12_12_1", "property": "dielectric response", "method": {"name": "r²SCAN perturbation theory for the field, and r²SCAN+rVV10 finite displacements for the vibrations, at 0 K", "program": "dft", "known_error": "In our tests of r²SCAN on salts of Pb or Bi, without spin–orbit coupling, the static permittivity was typically 17% from the measured one and up to 68% (12 crystals), and no electronic permittivity under 10 was compared with a measurement, but no tested crystal was molecular or hydrogen-bonded."}, "notes": ["Harmonic stretches of bonds to H lie several per cent above the real ones.", "Any group that turns in the real crystal, and would add to the static permittivity, is held here in one orientation.", "The indices and the reflectance, at normal incidence, hold well below the gap and above the vibrations, and the polarisability is by Clausius and Mossotti's relation. A single permittivity is a mean over directions, and the single index and the reflectance follow from the mean electronic permittivity. The principal indices are listed lowest first, and the birefringence is their spread.", "Tensors have x along a and y in the plane of a and b, and a Born tensor is that of the atom at its site's listed position, with a row for each direction of the field. An element's sites are numbered in the structure's order.", "The listed frequencies are harmonic, at Γ and transverse, with each degenerate set given once. Stability away from Γ wasn't calculated.", "The static permittivity is for a cell that keeps its shape, so it leaves out any part from a piezoelectric strain.", "The remaining notes are on the crystal's structure and ground state.", "The gap in r²SCAN+rVV10 is typically 20 to 30% too narrow, by our tests.", "With spin–orbit coupling a gap in r²SCAN+rVV10 is usually too narrow, so it needn't be nearer the real one than the gap without."], "values": {"static_permittivity": 14.9, "electronic_permittivity": 3.37, "ionic_permittivity": 11.5, "refractive_index": 1.84, "principal_refractive_indices": [1.805, 1.836, 1.869], "birefringence": 0.064, "reflectance_below_the_gap": 0.087, "electronic_polarisability_Å3_per_formula_unit": 10.8, "static_permittivity_tensor": [[18.6, 0, 0], [0, 12.3, 0], [0, 0, 13.8]], "electronic_permittivity_tensor": [[3.49, 0, 0], [0, 3.26, 0], [0, 0, 3.37]], "born_charges_e": [{"site": "Pb", "mean": 3.46, "tensor": [[3.54, 0.21, -0.06], [0.28, 3.39, 0.06], [0.02, 0.28, 3.46]]}, {"site": "H1", "mean": 0.1, "tensor": [[-0.01, 0.06, 0.07], [-0.04, 0.19, 0.07], [0.03, 0.13, 0.13]]}, {"site": "H2", "mean": -0.01, "tensor": [[0.11, 0, -0.09], [-0.03, -0.2, 0.03], [-0.07, 0.05, 0.05]]}, {"site": "C1", "mean": 1.58, "tensor": [[2.82, -1.69, 0.39], [-1.11, 1.33, -0.44], [0.53, -0.69, 0.6]]}, {"site": "C2", "mean": 1.68, "tensor": [[1.56, 0.08, 1.68], [0.25, 0.81, 0.26], [1.91, -0.15, 2.67]]}, {"site": "O1", "mean": -1.67, "tensor": [[-2.06, -1.28, -0.54], [-0.57, -1.48, -0.47], [-0.11, -0.33, -1.48]]}, {"site": "O2", "mean": -1.69, "tensor": [[-1.44, -0.46, -1.1], [-0.26, -1.48, -0.27], [-1.29, -0.71, -2.14]]}, {"site": "O3", "mean": -1.72, "tensor": [[-1.47, 0.55, 1.11], [0.17, -1.14, 0.2], [1.11, -0.49, -2.54]]}, {"site": "O4", "mean": -1.74, "tensor": [[-3.04, 0.31, -0.04], [0.6, -1.43, -0.1], [0.39, -0.25, -0.76]]}], "infrared_active_frequencies_cm-1": [49, 56, 63, 70, 81, 92, 95, 96, 104, 105, 113, 120, 126, 131, 131, 138, 141, 149, 153, 161, 165, 166, 171, 184, 184, 191, 197, 201, 207, 209, 211, 217, 218, 227, 227, 244, 248, 252, 261, 276, 277, 317, 757, 761, 763, 769, 770, 772, 1068, 1070, 1073, 1086, 1086, 1087, 1360, 1362, 1363, 1370, 1375, 1376, 1397, 1397, 1404, 1409, 1410, 1411, 1547, 1548, 1560, 1569, 1579, 1647, 2956, 2956, 2957, 3030, 3030, 3033], "permittivity_that_each_adds": [0.01, 0.11, 0.21, 1.55, 0.21, 0.16, 1.84, 1.13, 0.05, 2.13, 0.31, 0.29, 0.16, 0.23, 0.05, 0.25, 0.57, 0.12, 0.59, 0.09, 0.08, 0.31, 0.0, 0.06, 0.04, 0.0, 0.09, 0.04, 0.02, 0.09, 0.0, 0.03, 0.01, 0.02, 0.03, 0.0, 0.07, 0.07, 0.01, 0.02, 0.11, 0.0, 0.0, 0.0, 0.01, 0.0, 0.01, 0.0, 0.0, 0.0, 0.0, 0.0, 0.0, 0.0, 0.01, 0.0, 0.0, 0.0, 0.0, 0.01, 0.0, 0.01, 0.01, 0.0, 0.0, 0.01, 0.02, 0.13, 0.02, 0.09, 0.02, 0.0, 0.0, 0.0, 0.0, 0.0, 0.0, 0.0], "other_optical_frequencies_cm-1": [36, 49, 73, 82, 107, 123, 137, 153, 160, 186, 189, 209, 217, 231, 241, 758, 767, 1073, 1086, 1364, 1371, 1396, 1401, 1556, 1567, 2958, 3033], "highest_polar_longitudinal_frequency_cm-1": 3033}, "structure": {"cell": {"a": 6.413, "b": 7.418, "c": 8.629}, "sites": [["Pb", "4a", 0.07, 0.2355, 0.3336], ["H", "4a", -0.0238, 0.0161, 0.7852], ["H", "4a", 0.2479, 0.8092, 0.4866], ["C", "4a", 0.0687, 0.1009, 0.7065], ["C", "4a", 0.2528, 0.6603, 0.4879], ["O", "4a", 0.019, 0.7325, 0.8578], ["O", "4a", 0.1494, 0.579, 0.3864], ["O", "4a", 0.1397, 0.4137, 0.0924], ["O", "4a", 0.243, 0.944, 0.1859]], "relaxed_in": "r²SCAN+rVV10", "starting_structure": "a measured one from the Crystallography Open Database"}, "ground_state": {"method": "r²SCAN+rVV10", "program": "dft", "energy_above_hull_meV_per_atom": 133, "magnetic_order": "none"}, "notes_on_the_results": {"notes": ["Of the 11.5 that the ions add to the mean permittivity, 2.13 comes from the vibration at 105 cm⁻¹ (kinetic energy 50% O, 37% Pb and 12% C), 1.84 from that at 95 cm⁻¹ (48% O, 24% C and 24% Pb) and 1.55 from that at 70 cm⁻¹ (68% Pb and 31% O). The lowest vibration that adds 0.1 or more is at 56 cm⁻¹ (92% Pb), and adds 0.11. The polar vibrations' mean frequency, weighted by what each adds and taken over inverse squares, is 100 cm⁻¹.", "The lowest optical vibration's kinetic energy is 91% Pb, and the highest one's 92% H."]}, "run_times": {"this_property": ["r²SCAN+rVV10 finite-difference Γ-point phonons with their ground state (36 atoms, 24 k-points): 6.4 min on 16 vCPUs (Intel Xeon).", "r²SCAN DFPT permittivity and Born charges with their ground state (36 atoms, 24 k-points, further k-points of its own for the field's response): 20 s on 16 vCPUs (Intel Xeon).", "Together these used 1.8 vCPU-hours."]}}